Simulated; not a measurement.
{"formula": "BaSi4O9", "space_group": "P-6c2", "property": "band gap's change with temperature", "method": {"name": "the non-adiabatic theory of Allen, Heine and Cardona, with r²SCAN's electrons and harmonic phonons from displaced atoms in a supercell, and a learned potential's thermal expansion", "program": "VASP 6.6.1, with our DFT code for the Born charges, the electronic permittivity and the expansion's effect on the gap; UPET 0.3.1 for the learned potentials; phonopy 4.13.0 to test the phonons; and our own scripts for the force constants, the longest polar waves, Fröhlich's estimate and the expansion", "known_error": "In our tests on tetrahedral group IV, III–V and II–VI semiconductors, 12 slopes near 300 K were typically 12% off measurement, mostly too gentle, and 15 zero-point shifts 40% off (most against the values in Miglio et al., arXiv:2011.12765), mostly too large in size, but other crystals may err far more: in LiH the method missed nearly all of the gap's measured fall from 0 to 300 K."}, "notes": ["Each shift, and each change of the cell, is from the static crystal, whose atoms are at rest. A band edge's shift is positive upward in energy. The edges' wave vectors are the ground state's, and a real or warm crystal may order its valleys otherwise. Excitons, spin–orbit coupling and the phonons' anharmonicity are left out.", "The thermal expansion is by the quasi-harmonic approximation to first order, in the learned potential PET-OMAD, on a structure that the potential relaxed and DFT didn't. Its strains are put on the cell that is given, and DFT gives their effect on the gap.", "Such potentials' expansions are typically 10 to 20% off measurement, and sometimes far more, and they often err on which axis expands more.", "The phonons were calculated in one supercell, of 84 atoms and with one wave vector for its electrons, and interpolated to a mesh of 12×12×8, with a correction for longer polar waves.", "A broadening of the levels by 20 meV leaves the polar phonons' part of the slope unsure by about 20%, and usually too steep.", "The interpolation has the atoms' dipoles but not their quadrupoles, which overstates the piezoelectric coupling to sound, and can steepen the gap's fall by a few hundredths of a meV/K.", "Fröhlich's binding, αħω, is what the field of the polar phonons alone would give a carrier at its band edge, and is only for comparison. Its mass is the square of the mean of √m over directions and over the edge's bands, a polar phonon's energy from the edge.", "The gap at 300 K is the ground state's gap plus the shift, so it has that gap's error.", "The remaining notes are on the crystal's structure and ground state.", "The gap in r²SCAN is typically 20 to 30% too narrow, by our tests."], "caution": "Some of these results are doubtful; see the notes after them.", "values": {"slope_at_300_K_meV_per_K": -0.82, "zero_point_shift_meV": -654, "shift_at_300_K_meV": -799, "change_from_0_to_300_K_meV": -145, "band_gap_at_300_K_in_r²SCAN_eV": 4.25, "by_vibrations_at_a_fixed_lattice": {"slope_at_300_K_meV_per_K": -0.7, "zero_point_shift_meV": -614, "shift_at_300_K_meV": -735}, "by_thermal_expansion": {"slope_at_300_K_meV_per_K": -0.12, "zero_point_shift_meV": -41, "shift_at_300_K_meV": -63}, "valence_edge_at_a_fixed_lattice": {"at": "M", "slope_at_300_K_meV_per_K": 0.43, "zero_point_shift_meV": 393, "shift_at_300_K_meV": 466}, "conduction_edge_at_a_fixed_lattice": {"at": "Γ", "slope_at_300_K_meV_per_K": -0.28, "zero_point_shift_meV": -221, "shift_at_300_K_meV": -269}, "frohlich_coupling": {"hole": 6.9, "electron": 3.0}, "frohlich_binding_meV": {"hole": 438, "electron": 187}, "frohlich_mass_m_e": {"hole": 3.4, "electron": 0.62}, "mean_electronic_permittivity": 2.8, "mean_static_permittivity": 7.8, "mean_polar_phonon_meV": 62, "mean_phonon_meV": 65, "rms_displacement_along_one_axis_pm": {"O": {"0 K": 5.5, "300 K": 8.4}, "Si": {"0 K": 3.9, "300 K": 5.9}, "Ba": {"0 K": 3.9, "300 K": 9.4}}, "volume_change_in_a_learned_potential_percent": {"0 K": 0.73, "300 K": 0.9}, "axes_change_at_300_K_in_a_learned_potential_percent": {"a": 0.38, "c": 0.13}}, "structure": {"cell": {"a": 6.511, "c": 9.376}, "sites": [["Ba", "2a", 0, 0, 0], ["Si", "2c", "1/3", "2/3", 0], ["Si", "6k", 0.4544, 0.0328, 0.25], ["O", "6k", 0.4024, 0.2567, 0.25], ["O", "12l", 0.1102, 0.4395, 0.107]], "relaxed_in": "r²SCAN", "starting_structure": "a calculated one from the Materials Project"}, "ground_state": {"method": "r²SCAN", "program": "our DFT code", "energy_above_hull_meV_per_atom": 9, "band_gap_eV": 5.05, "magnetic_order": "none"}, "notes_on_the_results": {"notes": ["A second learned potential, PET-MAD, gives its own expansion, likewise of a structure that it relaxed, which moves the gap by −36 meV at 0 K and −49 meV at 300 K, with a slope of −0.076 meV/K.", "Halving that mesh moves the shifts at 0 and 300 K by 27 and 5 meV, and the slope by 0.07 meV/K.", "Another valley lies close to the valence edge, and may shift differently.", "A hole couples so strongly that it may well trap itself, which this theory leaves out.", "In VASP's runs for the vibrations, the gap between the wave vectors of the ground state's edges is 5.05 eV before any shift."]}, "run_times": {"this_property": ["Our DFT code, r²SCAN single point, 8 runs (28 atoms): from 12 s (48 k-points) to 34 s (144 k-points) on 4 vCPUs (AMD EPYC), summing to 3.5 min.", "Our DFT code, r²SCAN DFPT permittivity and Born charges with their ground state (28 atoms, 48 k-points, further k-points of its own for the field's response): 20 s on 16 vCPUs (AMD EPYC).", "The learned potential PET-OMAD, relaxation, and quasi-harmonic phonons in supercells (28-atom unit cell): 6.6 min on 4 vCPUs (AMD EPYC).", "Our DFT code, r²SCAN single point with band energies, 7 runs (28 atoms, 48 k-points, bands at 34 k-points): 10 to 14 s each on 16 vCPUs (AMD EPYC), summing to 90 s.", "Our DFT code, r²SCAN single point with band energies, 2 runs (28 atoms, 48 k-points, bands at 3 k-points): 17 to 18 s each on 4 vCPUs (AMD EPYC).", "The learned potential PET-MAD, relaxation, and quasi-harmonic phonons in supercells (28-atom unit cell): 6.5 min on 4 vCPUs (AMD EPYC)."]}}